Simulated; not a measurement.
{"formula": "Sc2MoMn", "space_group": "P4mm", "property": "plasma frequency and Fermi velocity", "method": {"name": "r²SCAN", "program": "The DFT code and BoltzTraP2 26.3.1", "known_error": "In our tests on 28 metals, its plasma frequencies missed the measured ones by 13% in the median and were mostly too high, most of all in the magnets Fe and FeSn, at 1.7 and 2.6 times the measured."}, "notes": ["BoltzTraP2 interpolated the bands from 252 irreducible k-points. The sums over the Fermi surface are at 300 K, without spin–orbit coupling. The plasma frequency is Drude's, unscreened. All electrons are taken to have one mean free path λ, which isn't calculated. Correlations that make electrons heavier are left out.", "These are the figures of the magnetic order that is given, and can change much with that order.", "The remaining notes are on the crystal's structure and ground state.", "r²SCAN can give a metal moments that are too large, or that the real one lacks, and can choose the wrong order."], "values": {"plasma_frequency_eV": 2.74, "rms_fermi_velocity_1e5_m_per_s": 2.4, "resistivity_times_mean_free_path_1e-16_ohm_m2": 16.8, "lowest_plasma_frequency_eV": 1.71, "highest_plasma_frequency_eV": 3.14, "resistivity_times_mean_free_path_along_best_axis_1e-16_ohm_m2": 12.9, "resistivity_times_mean_free_path_along_worst_axis_1e-16_ohm_m2": 42.7, "spin_polarisation_of_current_percent": 18}, "structure": {"cell": {"a": 3.152, "c": 7.799}, "sites": [["Sc", "1a", 0, 0, 0], ["Sc", "1b", 0.5, 0.5, 0.3536], ["Mo", "1a", 0, 0, 0.5907], ["Mn", "1b", 0.5, 0.5, 0.7557]], "relaxed_in": "r²SCAN", "starting_structure": "a calculated one from the Alexandria database"}, "ground_state": {"method": "r²SCAN", "program": "dft", "energy_above_hull_meV_per_atom": 162, "magnetic_order": "ferrimagnetic"}, "notes_on_the_results": {"notes": ["The plasma frequency is 3.14 eV in the ab plane and 1.71 along c, with a root mean square of 2.74.", "The resistivity times λ is 12.9 × 10⁻¹⁶ Ω m² in the ab plane and 42.7 along c, with a harmonic mean of 16.8.", "The mean plasma frequency is 2.11 eV for the majority spin and 1.76 eV for the minority spin, which add in squares. In these sums the two spins have 0.40 and 0.57 states per eV and atom, with root-mean-square velocities of 2.87 and 2.00 × 10⁵ m/s. With one relaxation time, the current's spin polarisation is 18%, in favour of the majority spin."]}, "run_times": {"this_property": ["r²SCAN single point with band energies, 3 runs (4 atoms, 3,600 k-points, spin-polarised): from 13 s (bands at 105 k-points) to 30 s (bands at 320 k-points) on 16 vCPUs (AMD EPYC), summing to 62 s.", "BoltzTraP2, band interpolation and Boltzmann transport, 2 runs (4 atoms, 11 bands): 5 s (105 irreducible k-points) and 5 s (252 irreducible k-points) on 4 vCPUs (AMD EPYC).", "Together these used 17 vCPU-minutes."]}}